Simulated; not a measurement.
{"formula": "C32H22Cl2N2O4Pd", "space_group": "P-1", "property": "band gap", "method": {"name": "HSE06, without phonons or spin–orbit coupling, but for the values that name the coupling", "program": "dft", "known_error": ""}, "notes": ["If this gap lies between the filled and the empty d levels of Pd, excitations within that shell can absorb light far below it.", "Coordinates of k are in the reciprocal axes of the conventional cell."], "values": {"band_gap_eV": 2.92, "gap_type": "indirect", "valence_top_at": "zone-boundary point k = (0, 0.5, 0)", "conduction_bottom_at": "Γ", "least_direct_gap_eV": 2.96, "least_direct_gap_at": "Γ", "band_gap_with_spin_orbit_eV": 2.85}, "structure": {"cell": {"a": 7.997, "b": 9.357, "c": 9.986, "alpha": 65.09, "beta": 74.94, "gamma": 77.2}, "sites": [["N", "2i", 0.0186, 0.8439, 0.9024], ["H", "2i", 0.1438, 0.5122, 0.4883], ["H", "2i", 0.2208, 0.8009, 0.5814], ["H", "2i", 0.2088, 0.2127, 0.8462], ["H", "2i", 0.2152, 0.11, 0.5159], ["H", "2i", 0.2337, 0.5338, 0.1284], ["H", "2i", 0.3559, 0.7862, 0.3698], ["H", "2i", 0.3668, 0.8254, 0.943], ["H", "2i", 0.3928, 0.0128, 0.1282], ["H", "2i", 0.4224, 0.4032, 0.7469], ["H", "2i", 0.4297, 0.5682, 0.8847], ["H", "2i", 0.4469, 0.2762, 0.4494], ["Pd", "1a", 0, 0, 0], ["C", "2i", 0.0016, 0.5997, 0.6285], ["C", "2i", 0.006, 0.6787, 0.7296], ["C", "2i", 0.1019, 0.2599, 0.0469], ["C", "2i", 0.1113, 0.3486, 0.1309], ["C", "2i", 0.127, 0.7813, 0.6852], ["C", "2i", 0.1342, 0.8603, 0.7757], ["C", "2i", 0.2174, 0.2804, 0.9088], ["C", "2i", 0.2309, 0.4613, 0.0685], ["C", "2i", 0.2754, 0.958, 0.7336], ["C", "2i", 0.3009, 0.0831, 0.5938], ["C", "2i", 0.3351, 0.3877, 0.8537], ["C", "2i", 0.3397, 0.4804, 0.9324], ["C", "2i", 0.3869, 0.9224, 0.834], ["C", "2i", 0.4321, 0.1762, 0.5567], ["C", "2i", 0.4579, 0.8587, 0.3432], ["C", "2i", 0.479, 0.9869, 0.2055], ["O", "2i", 0.1365, 0.4237, 0.3861], ["O", "2i", 0.1558, 0.5634, 0.5565], ["Cl", "2i", 0.1193, 0.8049, 0.2006]], "relaxed_in": "r²SCAN+rVV10", "starting_structure": "a measured one from the Crystallography Open Database"}, "ground_state": {"method": "r²SCAN+rVV10", "program": "dft", "energy_above_hull_meV_per_atom": 209, "band_gap_eV": 1.95, "magnetic_order": "none"}, "notes_on_the_results": {"notes": ["The gap with spin–orbit coupling is HSE06's, less the 0.07 eV that the coupling takes from the gap in r²SCAN on this structure."]}, "run_times": {"this_property": ["HSE06 single point with band energies (63 atoms, 18 k-points, bands at 6 k-points): 60 s on 32 vCPUs (Intel Xeon).", "r²SCAN single point, 2 runs (63 atoms): 7 s (18 k-points) and 29 s (64 k-points) on 16 vCPUs.", "r²SCAN single point with band energies, 2 runs (63 atoms, 18 k-points): 9 s (bands at 14 k-points) and 18 s (bands at 76 k-points) on 16 vCPUs (AMD EPYC).", "r²SCAN+SOC single point with band energies (63 atoms, 18 k-points, with a search for the band edges over many further k-points): 55 s on 16 vCPUs (Intel Xeon).", "Together these used 63 vCPU-minutes.", "Of these, the runs added for a study of the band edges with spin–orbit coupling (methods run: r²SCAN, r²SCAN+SOC) used 31 vCPU-minutes.", "A calculation may also rest on runs that weren't added for it."]}}